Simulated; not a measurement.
{"formula": "Sc2CrC3", "space_group": "Pbam", "property": "Bader charges", "method": {"name": "r²SCAN, with Bader's analysis of the density", "program": "our DFT code", "known_error": "In our tests on over 100 crystals, our DFT code's and VASP's mean charges of an element differed by 0.01 e in the median, and by about 0.3 e at most, in perchlorates, where our DFT code's match a calculation with all the electrons."}, "notes": ["Sites are numbered by element in the order of the structure's list, and are given only where an element's atoms differ by 0.05 e or more.", "A Bader charge is not an oxidation state: in a salt it's usually smaller, and in an alloy it also counts how the atoms share the space.", "Our own script averages the atoms' charges, and gives any maximum of the density on a bond between two like atoms of a non-metal or metalloid to those atoms.", "Electrons between the atoms, as in an electride, count as an atom's unless the density has a maximum there.", "The remaining notes are on the crystal's structure and ground state.", "r²SCAN can give a metal moments that are too large, or that the real one lacks, and can choose the wrong order."], "values": {"mean_charges_e": {"Sc": 1.68, "Cr": 1.1, "C": -1.49}, "charges_of_unlike_sites_e": {"Sc1": 1.72, "Sc2": 1.66, "Sc3": 1.67, "C1": -1.86, "C2": -1.26, "C3": -1.35}, "mean_basin_volumes_Å3": {"Sc": 9.5, "Cr": 9.3, "C": 12.8}}, "structure": {"cell": {"a": 5.771, "b": 14.095, "c": 3.284}, "sites": [["Sc", "2a", 0, 0, 0], ["Sc", "2d", 0, 0.5, 0.5], ["Sc", "4g", 0.1242, 0.3129, 0], ["Cr", "4h", 0.2013, 0.1539, 0.5], ["C", "4g", 0.1819, 0.5919, 0], ["C", "4h", 0.1053, 0.7784, 0.5], ["C", "4h", 0.1376, 0.8825, 0.5]], "relaxed_in": "r²SCAN", "starting_structure": "a measured one from the Crystallography Open Database"}, "ground_state": {"method": "r²SCAN", "program": "our DFT code", "energy_above_hull_meV_per_atom": 0, "magnetic_order": "ferromagnetic"}, "run_times": {"this_property": ["Our DFT code, r²SCAN single point with Bader charges (24 atoms, 384 k-points, spin-polarised): 78 s on 16 vCPUs (AMD EPYC)."]}}